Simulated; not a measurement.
{"step": "Al(CH3CH(CH2)CH3)* + H* → Al* + CH3CH(CH3)CH3*", "abbreviations": {"CH3CH(CH2)CH3": "isobutyl, C4H9"}, "face": "RuAl(110)", "about": "Part of a network of reactions for the thermal atomic layer deposition of RuAl on itself. The slab was cut from the crystal at rev-vdW-DF2's lattice (a = 2.993 Å), and is 6.3 Å thick, with its lowest 50% of atoms held and Al and Ru outermost. In rev-vdW-DF2 its surface energy is 42% above that of the lowest face that was tried, (100), at chemical potentials midway between those of the film's equilibria with its two neighbouring solids. In rev-vdW-DF2's tests of this slab with Cl, CO and an adatom, a finer k-mesh than the energies' moved an energy of adsorption by up to 0.007 eV (0.4%), a wider cell (where the site was the same) by 0.01 eV (0.6%), and more held layers by 0.05 eV (2.7%), where the percentages are of those energies' mean size. The clean slab has no moment in rev-vdW-DF2, but r²SCAN+rVV10 has a magnetic state that is 1 meV an atom lower, which isn't used.", "method": "Plane-wave PAW DFT in our DFT code. rev-vdW-DF2 made the structures and vibrations, from starts that learned potentials proposed, and r²SCAN+rVV10, optB88-vdW and RPBE are single points on those structures. optB88-vdW is close kin to rev-vdW-DF2, so their agreement shows little, and RPBE has no dispersion, so it binds large fragments too weakly. A star marks what is adsorbed. Each fragment is alone in its cell on a clean face, where a film that grows is crowded and rough. Energies are electronic, with no zero-point energy unless they say so. The slab is Al32Ru32, with its lowest 32 atoms held, in a cell of 1.01 nm² by 25 Å, with a dipole correction. Its k-mesh is 2×2 shifted for structures and 3×3 for energies, which are extrapolated from a Gaussian smearing of 0.2 eV. Each energy had a search for lower electronic states. rev-vdW-DF2's also tested for a magnet, and the other methods have spin only where it found one. Wavenumbers are with the slab held still, so by the reduced mass the stretch of a bond to one of its atoms is too low, by up to about half where that atom is much the lighter. Reactants and products are each at their lowest found, and apart, from runs that aren't among those timed here. Atoms count as bonded within 1.22 times the sum of their covalent radii plus 0.1 Å, and hollows of different stacking aren't told apart.", "search": "The learned potential PET-MAD began 18 scans and 40 guesses with the bonds half made, and refined the lowest, which it also tried at 24 other places. Another learned potential climbed from 32 copies of the lowest tops. DFT tried 4 of the lowest paths, and a lower one may exist. Moves between sites and conformers are taken to be faster than the step. One calculator jumped between all these structures, which is the likely cause of any warning on its trajectory's energy.", "known_errors": ["Against 15 barriers of small molecules on Ru, Rh, Ir and NiAl, derived from measurements (three are those of functionals that match molecular beams, one of them RPBE), the mean absolute error was 0.41 eV (46% of the mean size) in rev-vdW-DF2, 0.50 (55%) in r²SCAN+rVV10, 0.35 (39%) in optB88-vdW and 0.16 (18%) in RPBE. On average rev-vdW-DF2 put the 7 from the gas 0.56 eV (77%) too low, the 5 splittings on the surface 0.29 eV (31%) too low and the 3 recombinations 0.28 eV (22%) too high. In rev-vdW-DF2, 29 differences between them of over 0.2 eV (0.87 on average) were 58% off, and 86% had the right sign. So rev-vdW-DF2 missed our pass mark (0.2 eV and 25%, with differences under 50% off and 85% right in sign). RPBE met it. Trends between faces are barely tested. No measured case had a halogen, a precursor or a large ligand, or was on Mo or a silicide.", "In all 26 whole reactions that were checked against tabulated enthalpies (of metal halides, carbonyls and RuO₄), all four methods put the way from the gaseous precursor to the film too far uphill, by a mean 1.6 to 1.9 eV a molecule (47% to 57% of the mean size). Their spread doesn't show this error, and how it's shared among the steps is unknown.", "A random 162 steps were searched again on PET-MAD alone, about three times as hard and from another seed. In rev-vdW-DF2 its top was over 0.1 eV lower (about 14% of a typical barrier) in 24, and that much higher in 11. Only 10 of the lower ones were converged saddles that lead to the products, and those were at most 0.5 eV lower.", "As a test of the program alone, VASP made r²SCAN+rVV10 single points on the same structures for 1099 steps of smaller fragments without spin. Its barriers differed from our DFT code's by a mean 0.004 eV (0.6% of their mean size), and by at most 0.03."], "outcome": "The top is a saddle that was converged on DFT's forces, with a negative curvature along its mode. DFT relaxations from its two sides gave the structures before and after it. Those could stop at 0.05 eV/Å, so either may be a shelf and no true minimum.", "top_above_the_reactants_eV": {"rev-vdW-DF2": 1.7, "r²SCAN+rVV10": 1.85, "optB88-vdW": 1.74, "RPBE": 1.95, "range": "0.25 eV, 14% of their mean size (0.15 eV without RPBE)"}, "reaction_energy_eV": {"rev-vdW-DF2": 0.24, "r²SCAN+rVV10": 0.42, "optB88-vdW": 0.2, "RPBE": 0.45, "range": "0.25 eV, 76% of their mean size (0.22 eV without RPBE)", "signs": "agree"}, "rates": {"about": "By transition-state theory, at kT/h over the highest in free energy of the top and the two sides, with no tunnelling, diffusion or count of equivalent paths. Where two fragments meet, a constant is per site, and is to be multiplied by both coverages. The adsorbate's atoms vibrate harmonically on a rigid slab, with imaginary modes and those under 50 cm⁻¹ raised to that, which understates the entropy of what is loosely bound.", "°C": [200, 300, 400], "forward": {"rev-vdW-DF2_zero_point_change_to_the_top_eV": -0.07, "rev-vdW-DF2_prefactor_over_the_top_at_300_°C_per_s": "5.9e+12", "log10_rate_constant_per_s": {"rev-vdW-DF2": [-4.6, -1.5, 0.7], "r²SCAN+rVV10": [-6.2, -2.8, -0.5], "optB88-vdW": [-5.0, -1.9, 0.4], "RPBE": [-7.2, -3.7, -1.2], "range": [2.6, 2.2, 1.9], "range_without_RPBE": [1.6, 1.3, 1.2]}}, "backward": {"rev-vdW-DF2_zero_point_change_to_the_top_eV": -0.17, "rev-vdW-DF2_prefactor_over_the_top_at_300_°C_per_s": "2.2e+12", "log10_rate_constant_per_s": {"rev-vdW-DF2": [-1.3, 1.1, 2.8], "r²SCAN+rVV10": [-1.1, 1.3, 3.0], "optB88-vdW": [-2.3, 0.3, 2.1], "RPBE": [-1.8, 0.7, 2.5], "range": [1.2, 1.0, 0.9], "range_without_RPBE": [1.2, 1.0, 0.9]}}}, "in_rev-vdW-DF2": {"apart": {"Al(CH3CH(CH2)CH3)*": "Al to 2 Al and 2 Ru", "H*": "H to 2 Ru", "Al*": "Al to 2 Al and 2 Ru", "CH3CH(CH3)CH3*": "no bond to the slab"}, "along_the_path": {"before": {"eV_against_the_top_on_the_structures_mesh": -1.72, "parting_Al1–C2_Å": 1.97, "forming_C2–H15_Å": 3.04, "bonded": "Al to 2 Al and 2 Ru; H to 1 Ru"}, "top": {"eV_against_the_top_on_the_structures_mesh": 0.0, "parting_Al1–C2_Å": 2.31, "forming_C2–H15_Å": 1.5, "bonded": "Al to 2 Al and 2 Ru; H to 1 Ru"}, "after": {"eV_against_the_top_on_the_structures_mesh": -1.45, "parting_Al1–C2_Å": 4.12, "forming_C2–H15_Å": 1.1, "bonded": "Al to 2 Al and 2 Ru"}}, "at_the_top": {"bonds_to_the_slab_Å": {"Al1–Ru(s)": [2.37, 2.47], "Al1–Al(s)": [2.82, 2.86], "H15–Ru(s)": [1.94]}, "own_bonds_Å": {"Al1–C2": 2.31, "C2–C5": 1.52, "C5–C7": 1.53, "C5–C11": 1.53, "Al1–H15": 1.8}, "bader_charge_e": 0.89, "bader_charges_e": {"Al1": 1.33, "C2": -0.38, "C5": 0.06, "C7": 0.02, "C11": 0.03}, "work_function_eV": {"clean": 4.91, "with_it": 4.07}, "d_band_centre_of_the_bonded_atoms_when_clean_eV": -0.83, "largest_move_of_a_slab_atom_Å": 0.12, "wavenumbers_cm-1": "1263i 25 48 79 103 112 168 200 221 228 273 338 358 390 477 632 690 813 896 933 944 947 1034 1101 1153 1159 1255 1272 1325 1347 1368 1423 1427 1434 1444 1448 2470 2876 2918 2927 2977 2991 2994 3000 3002", "structure_Å": "Al1 0.00 0.00 1.86; C2 -1.74 -0.59 3.26; H3 -2.03 -1.63 3.45; H4 -0.98 -0.32 4.02; C5 -2.90 0.39 3.22; H6 -3.22 0.52 2.14; C7 -2.51 1.78 3.72; H8 -3.35 2.49 3.59; H9 -2.25 1.75 4.79; H10 -1.65 2.19 3.17; C11 -4.13 -0.16 3.94; H12 -4.98 0.53 3.84; H13 -4.44 -1.13 3.52; H14 -3.92 -0.31 5.02; H15 -1.47 -1.03 1.85; Al(s) 1.73 -1.29 0.00; Al(s) -1.67 1.16 -0.10; Ru(s) 0.93 1.20 0.05; Ru(s) -0.92 -1.37 0.02"}}, "run_times": ["a search for a fragment's poses with the learned potential PET-MAD (78 atoms): 725 s on 16 vCPUs (AMD EPYC).", "a search for a step's saddles with the learned potential PET-MAD (79 atoms): 1,636 s on 16 vCPUs (AMD EPYC).", "rev-vdW-DF2 search for a saddle and its ends in our DFT code, with the learned potential PET-MAD choosing the steps, 2 runs (79 atoms): 548 to 624 s each on 16 vCPUs (AMD EPYC, Intel Xeon).", "rev-vdW-DF2 relaxation of a slab in our DFT code (64 atoms): 22 s on 16 vCPUs (AMD EPYC).", "rev-vdW-DF2 single point on a slab in our DFT code, with a search for lower electronic states, 3 runs (64 to 79 atoms): 15 to 615 s each on 16 vCPUs (AMD EPYC, Intel Xeon).", "r²SCAN+rVV10 single point on a slab in our DFT code, with a search for lower electronic states, 2 runs (64 to 79 atoms): 125 to 202 s each on 16 vCPUs (AMD EPYC, Intel Xeon).", "optB88-vdW single point on a slab in our DFT code, with a search for lower electronic states, 2 runs (64 to 79 atoms): 29 to 71 s each on 16 vCPUs (AMD EPYC, Intel Xeon).", "RPBE single point on a slab in our DFT code, with a search for lower electronic states, 2 runs (64 to 79 atoms): 24 to 25 s each on 16 vCPUs (AMD EPYC).", "searches for saddles and their ends with a learned potential, and not DFT (79 atoms): 15 s on one shared H100.", "rev-vdW-DF2 force constants of an adsorbate by finite differences in our DFT code, 3 runs (79 atoms): 296 to 390 s each on 16 vCPUs (AMD EPYC, Intel Xeon)."]}